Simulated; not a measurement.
{"material": "amorphous SiO₂/largely crystalline HfO₂ with an oxide layer of 75% Ag and 25% Ti", "family": "dipole layers between amorphous silica and largely crystalline hafnia", "design": {"dopant": "Ag", "codopant": "Ti", "share": 25}, "added_cations_1e14_per_cm2": {"Ag": 5.44, "Ti": 1.81}, "method": "Learned potentials made this structure. NEP89 quenched the two films, and PET-MAD relaxed them, and then, with every mass set to 25 u, melted the middle of the stack at 5000 K, held it at 3200 K for 4.5 ps, cooled it to 1400 K in 9 ps and then to 100 K, and relaxed it. r²SCAN at 500 eV (PAW, Γ point, dipole correction) then relaxed it for up to 12 steps, towards 0.12 eV/Å. Atoms tagged 0 stayed where the potentials put them, and those tagged 2 moved as one body. The undoped stacks' and crystalline oxides' values were calculated beforehand in the DFT code, with the same PAW files. A threshold shift is the vacuum step of a blank, which is the same stack with a layer of HfO₂, less this stack's.", "check_against_measurements": "This method missed its check: for six elements, differences between mean shifts were 0.32 V off, where 0.25 was allowed and predicting no change gives 0.44. That supports a large change's direction, and not its size. The other quantities are unchecked. No measured shift was compared for Ag. Measured with Ti alone, in other stacks: about +0.25 V for 1 nm of its oxide (Maeng et al., Applied Physics Letters 96, 082905, 2010).", "limits": "There is no silicon channel, gate metal or fixed charge, and the layer was put at the interface by hand. The potentials have no explicit long-range electrostatics. PET-MAD's energies favour large dipoles more than r²SCAN's do, so it probably exaggerates differences between layers. The slab's free faces can set its gap. The melt's height is fixed by an assumed volume for each oxide, which the added thickness mostly repeats.", "note": "This is one small glass. Its step scatters from glass to glass by 0.6 to 1.2 V, depending on the layer, so only the mean of many is a prediction. A state's shares are as the DFT code divides it among the atoms, and another division would give other shares.", "zero_of_the_shifts": "The blank only adds HfO₂ to HfO₂, which should shift nothing, yet its vacuum step lies 0.26 ± 0.05 V from that of the stack with no layer, for an unknown cause. So the zero of these shifts is unsure by about that much, and those from the blank were mostly more negative than the measured ones.", "threshold_shift_of_all_cells_V": {"mean": -0.882, "standard_error": 0.079, "cells": 122, "mean_from_the_stack_with_no_layer": -0.603}, "r2SCAN": {"vacuum_step_hafnia_less_silica_eV": -0.081, "slab_gap_eV": 2.568, "highest_filled_state_shares": {"O": 0.42, "Si": 0.0, "Hf": 0.03, "Ag": 0.54, "Ti": 0.0}, "lowest_empty_state_shares": {"O": 0.2, "Si": 0.02, "Hf": 0.01, "Ag": 0.04, "Ti": 0.73}, "threshold_shift_V": -1.825, "largest_force_left_eV_per_angstrom": 0.104, "dopants": {"Ag": {"effective_coordination_number": 3.56, "oxygen_bond_angstrom": 2.322, "share_of_its_oxygens_on_Si": 0.29, "share_of_its_oxygens_on_Hf": 0.81}, "Ti": {"effective_coordination_number": 4.04, "oxygen_bond_angstrom": 1.824, "share_of_its_oxygens_on_Si": 0.5, "share_of_its_oxygens_on_Hf": 0.5}}, "Si_O_Si_bridges": 44, "oxygens_on_one_Si": 8, "O_O_bonds": 0}, "structure_from_the_learned_potentials": {"cell_angstrom": [10.5, 10.5, 28.0], "elements": "O O O O O Si O Si O O O O Si O Si O Si O Si O O O O Si O Si Si Si O Si O O O Si O Si Si O Si Si O O Si O O Si O Si O O O O O O O Si Si O O O O Si O O O O O O Si O O Si O Hf O O O O Hf Hf O O Hf O O Hf O O Hf O Hf O O O O O Hf O Hf O O O O O O O Hf O O O Hf Hf Hf O O Hf O Hf Hf O O O Hf Hf Hf O O O O O O Hf Hf Hf O O Hf O O O O O O Hf Ag Ag O O O O Ag Ag Ti Ag Ag O O Ti O", "tags": "000101110101011001100000000101101110000000101101110011000101111110111101122221211211221121212222121122221221211221121212221111222112111211111212111111111111111", "positions_angstrom": [[1.98, 3.914, 7.802], [7.871, 2.614, 7.92], [5.545, 5.747, 6.424], [4.652, 7.728, 9.928], [4.013, 0.08, 5.844], [1.62, 1.104, 12.083], [6.009, 5.5, 10.639], [10.111, 5.574, 11.124], [9.98, 6.447, 5.042], [8.646, 2.296, 13.314], [4.756, 4.007, 8.191], [5.621, 1.994, 12.989], [0.583, 4.335, 8.531], [6.665, 9.386, 10.021], [3.794, 8.48, 11.088], [0.914, 9.46, 8.781], [7.845, 2.907, 6.305], [9.611, 4.258, 11.896], [2.032, 10.476, 9.375], [8.814, 4.104, 5.783], [8.344, 1.584, 5.469], [6.611, 7.559, 8.101], [1.002, 4.284, 5.388], [5.262, 9.753, 6.46], [1.362, 9.98, 6.267], [8.335, 0.04, 5.992], [10.143, 5.045, 5.882], [9.606, 2.666, 12.046], [5.351, 8.254, 5.836], [3.822, 4.772, 14.049], [0.63, 2.348, 12.424], [2.798, 0.661, 8.095], [7.003, 7.725, 12.034], [6.492, 9.208, 11.61], [1.194, 10.435, 13.101], [9.176, 7.733, 5.68], [5.084, 4.227, 6.622], [10.095, 8.07, 6.977], [2.203, 3.553, 6.214], [0.196, 9.522, 7.332], [6.27, 3.27, 6.054], [4.989, 9.603, 8.047], [4.438, 2.612, 12.062], [9.394, 0.018, 7.247], [8.979, 2.001, 10.677], [5.785, 4.093, 9.702], [2.123, 1.965, 5.909], [1.774, 6.892, 12.998], [7.354, 10.282, 12.388], [4.006, 4.052, 12.624], [6.756, 10.362, 6.331], [8.835, 9.25, 5.063], [2.898, 7.529, 12.002], [4.902, 9.246, 12.047], [10.26, 2.956, 8.704], [2.582, 0.539, 6.496], [6.294, 7.138, 6.553], [3.01, 9.614, 10.308], [7.734, 7.048, 5.872], [2.482, 5.675, 13.82], [7.422, 3.793, 9.81], [7.277, 6.126, 11.52], [7.566, 5.686, 13.04], [0.486, 6.483, 12.11], [1.352, 0.943, 10.466], [10.331, 5.324, 7.485], [4.991, 2.953, 10.559], [0.618, 5.153, 9.922], [8.674, 2.825, 9.288], [3.188, 1.585, 12.174], [3.7, 4.014, 5.805], [5.721, 8.548, 9.007], [10.183, 0.548, 16.201], [1.817, 7.349, 21.43], [5.314, 0.666, 22.958], [0.066, 0.979, 21.132], [5.313, 3.473, 22.896], [2.051, 4.703, 18.99], [8.817, 2.098, 21.425], [7.668, 7.408, 14.33], [8.905, 7.415, 19.293], [1.814, 0.666, 22.953], [3.375, 6.345, 18.748], [7.091, 0.512, 15.119], [5.318, 8.726, 22.904], [5.318, 7.35, 21.435], [3.344, 1.661, 17.349], [8.362, 4.557, 18.508], [3.567, 10.014, 22.53], [9.084, 2.243, 19.315], [0.068, 10.016, 22.528], [8.614, 6.188, 15.554], [3.566, 0.98, 21.138], [8.817, 5.913, 22.955], [5.312, 5.912, 22.958], [7.07, 8.758, 20.953], [0.505, 9.54, 14.89], [0.066, 6.232, 21.136], [0.04, 1.143, 18.25], [4.945, 9.732, 17.619], [1.815, 5.912, 22.951], [3.566, 6.233, 21.135], [1.813, 3.473, 22.891], [7.066, 6.234, 21.143], [1.588, 2.187, 19.318], [3.56, 3.502, 20.941], [0.064, 4.762, 22.52], [5.33, 2.385, 19.284], [0.066, 8.753, 20.95], [10.431, 5.967, 17.837], [0.02, 4.216, 18.871], [3.562, 4.763, 22.522], [5.315, 2.098, 21.429], [7.574, 8.307, 17.143], [5.135, 7.22, 19.168], [7.068, 10.016, 22.534], [0.047, 3.022, 17.299], [1.815, 2.098, 21.422], [8.4, 10.081, 16.582], [1.82, 8.724, 22.899], [8.815, 3.474, 22.894], [0.061, 3.504, 20.937], [3.052, 10.232, 17.409], [8.419, 6.357, 17.595], [5.519, 7.885, 17.106], [5.167, 5.491, 14.596], [7.064, 3.507, 20.943], [7.066, 0.983, 21.144], [8.818, 8.725, 22.907], [6.368, 5.985, 17.041], [8.924, 8.999, 14.619], [7.064, 4.763, 22.527], [7.211, 2.809, 18.545], [3.403, 3.058, 18.836], [5.969, 8.09, 15.055], [8.821, 0.667, 22.955], [0.094, 8.385, 18.679], [1.826, 7.473, 19.315], [9.328, 10.054, 18.509], [4.273, 4.611, 17.875], [6.525, 3.374, 16.632], [3.575, 8.756, 20.948], [0.03, 8.469, 16.686], [8.818, 7.352, 21.436], [1.685, 3.424, 16.07], [6.648, 9.956, 19.167], [2.404, 9.943, 15.61], [3.622, 3.776, 15.317], [8.694, 6.251, 10.672], [3.566, 7.252, 16.982], [5.259, 1.38, 16.111], [4.204, 9.348, 14.467], [7.163, 1.186, 13.51], [8.548, 4.127, 14.726], [1.352, 6.358, 16.147], [1.424, 10.112, 18.527], [1.234, 7.823, 14.163], [5.331, 4.658, 16.321], [7.439, 1.069, 17.606]]}, "structure_after_r2SCAN": {"cell_angstrom": [10.5, 10.5, 28.0], "elements": "O O O O O Si O Si O O O O Si O Si O Si O Si O O O O Si O Si Si Si O Si O O O Si O Si Si O Si Si O O Si O O Si O Si O O O O O O O Si Si O O O O Si O O O O O O Si O O Si O Hf O O O O Hf Hf O O Hf O O Hf O O Hf O Hf O O O O O Hf O Hf O O O O O O O Hf O O O Hf Hf Hf O O Hf O Hf Hf O O O Hf Hf Hf O O O O O O Hf Hf Hf O O Hf O O O O O O Hf Ag Ag O O O O Ag Ag Ti Ag Ag O O Ti O", "tags": "000101110101011001100000000101101110000000101101110011000101111110111101122221211211221121212222121122221221211221121212221111222112111211111212111111111111111", "positions_angstrom": [[1.98, 3.914, 7.802], [7.871, 2.614, 7.92], [5.545, 5.747, 6.424], [4.62, 7.73, 9.886], [4.013, 0.08, 5.844], [1.592, 1.146, 12.002], [5.974, 5.51, 10.563], [10.063, 5.612, 11.054], [9.98, 6.447, 5.042], [8.66, 2.333, 13.293], [4.756, 4.007, 8.191], [5.58, 2.101, 12.944], [0.583, 4.335, 8.531], [6.663, 9.389, 9.98], [3.775, 8.479, 11.056], [0.914, 9.46, 8.781], [7.845, 2.907, 6.305], [9.582, 4.28, 11.804], [2.026, 10.487, 9.366], [8.814, 4.104, 5.783], [8.344, 1.584, 5.469], [6.611, 7.559, 8.101], [1.002, 4.284, 5.388], [5.262, 9.753, 6.46], [1.362, 9.98, 6.267], [8.335, 0.04, 5.992], [10.143, 5.045, 5.882], [9.606, 2.702, 12.021], [5.351, 8.254, 5.836], [3.684, 4.759, 13.884], [0.645, 2.414, 12.369], [2.798, 0.661, 8.095], [7.017, 7.742, 11.963], [6.484, 9.226, 11.567], [1.102, 10.453, 12.944], [9.176, 7.733, 5.68], [5.084, 4.227, 6.622], [10.095, 8.07, 6.977], [2.203, 3.553, 6.214], [0.196, 9.522, 7.332], [6.27, 3.27, 6.054], [4.989, 9.603, 8.047], [4.387, 2.629, 11.98], [9.394, 0.018, 7.247], [8.98, 1.989, 10.672], [5.773, 4.082, 9.678], [2.123, 1.965, 5.909], [1.698, 6.921, 12.905], [7.316, 10.353, 12.293], [3.876, 4.082, 12.437], [6.756, 10.362, 6.331], [8.835, 9.25, 5.063], [2.864, 7.508, 11.926], [4.896, 9.235, 11.997], [10.26, 2.956, 8.704], [2.582, 0.539, 6.496], [6.294, 7.138, 6.553], [2.987, 9.632, 10.311], [7.734, 7.048, 5.872], [2.32, 5.632, 13.682], [7.408, 3.775, 9.812], [7.246, 6.124, 11.453], [7.513, 5.66, 12.961], [0.382, 6.579, 12.03], [1.341, 1.016, 10.383], [10.331, 5.324, 7.485], [4.984, 2.913, 10.488], [0.622, 5.184, 9.895], [8.669, 2.821, 9.294], [3.173, 1.566, 12.112], [3.7, 4.014, 5.805], [5.711, 8.542, 8.998], [10.063, 0.59, 15.993], [1.706, 7.425, 21.213], [5.203, 0.742, 22.741], [-0.045, 1.056, 20.914], [5.202, 3.549, 22.679], [1.959, 4.772, 18.768], [8.706, 2.175, 21.208], [7.613, 7.418, 14.22], [8.798, 7.496, 19.091], [1.703, 0.743, 22.736], [3.266, 6.405, 18.532], [6.968, 0.533, 14.96], [5.207, 8.802, 22.687], [5.206, 7.426, 21.218], [3.217, 1.669, 17.208], [8.257, 4.593, 18.315], [3.456, 10.091, 22.312], [8.986, 2.303, 19.098], [-0.043, 10.093, 22.31], [8.607, 6.225, 15.417], [3.455, 1.057, 20.921], [8.706, 5.99, 22.738], [5.2, 5.989, 22.741], [6.959, 8.834, 20.736], [0.41, 9.59, 14.739], [-0.045, 6.309, 20.919], [-0.074, 1.208, 18.031], [4.871, 9.789, 17.406], [1.704, 5.989, 22.734], [3.455, 6.31, 20.918], [1.702, 3.55, 22.674], [6.954, 6.31, 20.926], [1.436, 2.31, 19.091], [3.448, 3.579, 20.724], [-0.048, 4.838, 22.303], [5.22, 2.452, 19.066], [-0.045, 8.83, 20.733], [10.334, 6.011, 17.674], [-0.061, 4.242, 18.668], [3.451, 4.839, 22.305], [5.204, 2.175, 21.212], [7.485, 8.337, 16.926], [5.047, 7.266, 18.937], [6.956, 10.092, 22.317], [-0.083, 3.079, 17.047], [1.704, 2.174, 21.205], [8.285, 10.123, 16.403], [1.708, 8.8, 22.682], [8.704, 3.551, 22.677], [-0.05, 3.58, 20.72], [2.952, 10.242, 17.246], [8.33, 6.392, 17.442], [5.425, 7.935, 16.921], [5.002, 5.53, 14.411], [6.953, 3.584, 20.726], [6.955, 1.06, 20.927], [8.707, 8.802, 22.69], [6.288, 6.025, 16.822], [8.848, 9.029, 14.454], [6.953, 4.84, 22.31], [7.106, 2.864, 18.342], [3.297, 3.125, 18.621], [5.887, 8.109, 14.855], [8.71, 0.743, 22.738], [0.004, 8.46, 18.497], [1.739, 7.546, 19.099], [9.221, 10.116, 18.294], [4.178, 4.668, 17.65], [6.462, 3.427, 16.401], [3.464, 8.833, 20.731], [-0.004, 8.523, 16.516], [8.706, 7.429, 21.218], [1.594, 3.385, 15.851], [6.55, 10.059, 18.966], [2.301, 10.061, 15.444], [3.532, 3.707, 15.109], [8.643, 6.254, 10.571], [3.463, 7.331, 16.778], [5.106, 1.459, 15.899], [4.102, 9.368, 14.385], [7.127, 1.266, 13.403], [8.639, 4.083, 14.833], [1.243, 6.345, 15.977], [1.317, 10.202, 18.359], [1.228, 7.88, 14.069], [5.254, 4.705, 16.116], [7.345, 1.141, 17.396]]}, "run_times": ["melt and quench of 2 cells with the learned potential PET-MAD, 64 runs (159 atoms): 2,038 to 5,096 s each on 4 vCPUs (AMD EPYC, Intel Xeon).", "r²SCAN relaxation, 122 runs (159 atoms): 91 to 1,051 s each on 16 vCPUs (AMD EPYC, Intel Xeon).", "HSE06 single point, 4 runs (159 atoms): 439 to 852 s each on 16 vCPUs (AMD EPYC, Intel Xeon)."]}